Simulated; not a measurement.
{"reaction": "BMe2I → BMe2 + I", "what": "Loss of I from iododimethylborane as a radical, in the gas", "ligands": {"Me": "methyl"}, "about": "Each species is calculated as one uncharged molecule in vacuum, in its lowest form found, whatever its form in a real solid, liquid or vapour. Molecules are chosen to fill series, and some have never been made.", "series": ["Loss of I from MMe2I as a radical, in the gas", "Loss of X from BMe2X as a radical, in the gas", "Loss of I from BIZ2 as a radical, in the gas"], "method": {"program": "The DFT code, in Gaussian basis sets, with all electrons and scalar relativity (X2C).", "structures": "Shapes, conformers and spins were searched with the learned potential OrbMol-v2. The lowest few of each spin were then relaxed in PBE0-D3(BJ), which also gave the harmonic vibrations. That used x2c-TZVPPall on C and H, and the energies' basis on other atoms.", "energies": "Single points on those structures, each with a search for lower electronic states, in x2c-TZVPPall (quadruple zeta from K on) with added diffuse functions, and with no counterpoise correction. Open shells are unrestricted, and so is a singlet where that lowers it. Each species has the spin that is lowest in ωB97M-V, which is the main method. ωB97M(2) is a double hybrid.", "CCSD(T)": "On restricted Hartree–Fock orbitals, in x2c-TZVPPall, plus MP2's change on going to x2c-QZVPPall with added diffuse functions. Hf to Hg instead have cc-pwCVTZ-PP and cc-pwCVQZ-PP, with core potentials. The valence is correlated, with any shells just under it, and the rest is frozen. It isn't extrapolated to a complete basis.", "thermal_terms": "An ideal gas at 1 bar, of rigid rotors with PBE0-D3(BJ)'s unscaled harmonic vibrations. The entropy of modes under about 100 cm⁻¹ is damped by Grimme's formula. Only one conformer counts, so entropies and free energies of floppy molecules are rough. All the methods share these terms, and the spin–orbit shift.", "charges_and_bond_orders": "Intrinsic charges and spin populations come from the DFT code's own form of intrinsic atomic orbitals, and bond orders are Wiberg–Mayer indices in similar orbitals.", "spin_orbit_coupling": "Its shift is that of self-consistent two-component PBE0, in a triple-zeta basis with spin–orbit core potentials on heavy atoms. A light degenerate radical has its first-order lowering instead, and a free F, Cl or Br atom has its hydride's shift plus that lowering (an atom's from the DFT code's built-in PBE atom)."}, "check_against_measurements": "This reaction counts as unchecked, as the check had too few cases like it. On 36 measured main-group bond enthalpies (nearly all to H, halogens or alkyls, and none of them to Ga or In), ωB97M-V is off by a mean of 10 kJ/mol (3.1%), and passes the marks that were set beforehand.", "check_of_the_search": "Of 139 random reactions that were searched again, with 2.5 times the effort and other random starts, 0 of 263 species and 2 of 32 saddles came out over 4 kJ/mol lower. The largest fall in a barrier was 41 kJ/mol (13%). The reaction enthalpies moved by a mean of 0.1 kJ/mol (0.04%). That leaves out 1 whose repeat hadn't ended.", "products_less_reactants": {"enthalpy_at_298_K_kJ_per_mol": {"ωB97M-V": 352.3, "PBE0-D3(BJ)": 352.3, "r²SCAN-D4": 342.6, "ωB97M(2)": 361.3, "CCSD(T)": 359.5}, "agreement": "The 5 values agree on its sign. They span 19 kJ/mol, or 5% of ωB97M-V's.", "its_parts_kJ_per_mol": {"ωB97M-V electronic energy": 390.7, "spin–orbit shift": -32.1, "PBE0-D3(BJ) zero-point energy": -9.3, "heating to 298 K": 3.1}, "PBE0-D3(BJ)_entropy_at_298_K_J_per_mol_K": 132, "ωB97M-V_Gibbs_energy_at_1_bar_kJ_per_mol": {"298 K": 313, "500 K": 286, "700 K": 258}, "D3(BJ)_dispersion's_part_of_PBE0's_value_kJ_per_mol": 8.0}, "the_broken_bond_in_PBE0-D3(BJ)": {"ligand": "I", "distances_Å": {"B–I": 2.156}, "bond_order": 1.2, "relaxed_force_constant_N_per_m": 191, "ligand's_intrinsic_charge_e": -0.03, "ligand's_Bader_charge_e": -0.41, "electronic_energy_to_part_the_unrelaxed_fragments_kJ_per_mol": 391, "their_relaxation_afterwards_kJ_per_mol": {"the rest": -2, "the ligand": 0}}, "ceilings_on_the_rate": {"method": "A rough ceiling, as no path was searched: the equilibrium constant, times the rate at which the two products would rejoin if every collision of hard spheres 5 Å across did so, and at most kT/h. A barrier to rejoining, a change of spin or the need to line up makes the real rate lower, perhaps by powers of ten. It's the forward rate alone, in the high-pressure limit, so a small molecule at a reactor's pressure can be far slower, and a surface far faster. The rates aren't checked against measurements, and an error of 10 kJ/mol changes one 8-fold at 300 °C. The methods share their entropies, whose error can be tenfold too, and isn't in the spread.", "200 °C": {"log10_of_the_rate_per_s": {"ωB97M-V": -22.1, "PBE0-D3(BJ)": -22.1, "r²SCAN-D4": -21.0, "ωB97M(2)": -23.1, "CCSD(T)": -22.9}, "spread_across_methods_in_powers_of_ten": 2.1, "in_ωB97M-V": {"set_by": "the products' parting", "ΔH_kJ_per_mol": 353, "log10_of_the_prefactor_of_exp(−ΔH/RT)_per_s": 16.8}}, "300 °C": {"log10_of_the_rate_per_s": {"ωB97M-V": -15.3, "PBE0-D3(BJ)": -15.3, "r²SCAN-D4": -14.4, "ωB97M(2)": -16.1, "CCSD(T)": -16.0}, "spread_across_methods_in_powers_of_ten": 1.7, "in_ωB97M-V": {"set_by": "the products' parting", "ΔH_kJ_per_mol": 353, "log10_of_the_prefactor_of_exp(−ΔH/RT)_per_s": 16.8}}, "400 °C": {"log10_of_the_rate_per_s": {"ωB97M-V": -10.6, "PBE0-D3(BJ)": -10.6, "r²SCAN-D4": -9.8, "ωB97M(2)": -11.3, "CCSD(T)": -11.1}, "spread_across_methods_in_powers_of_ten": 1.5, "in_ωB97M-V": {"set_by": "the products' parting", "ΔH_kJ_per_mol": 352, "log10_of_the_prefactor_of_exp(−ΔH/RT)_per_s": 16.8}}}, "species": [{"species": "BMe2I", "name": "iododimethylborane", "formula": "C2H6BI", "spin": "singlet", "starts_relaxed": {"by the learned potential": 16, "by DFT, until clearly higher": 1}, "in_PBE0-D3(BJ)": {"bonds_to_the_centre": [{"ligand": "Me", "count": 2, "distances_Å": {"B–C": 1.553}, "bond_order": 1.06, "relaxed_force_constant_N_per_m": 383, "ligand's_intrinsic_charge_e": -0.1}, {"ligand": "I", "count": 1, "distances_Å": {"B–I": 2.156}, "bond_order": 1.2, "relaxed_force_constant_N_per_m": 191, "ligand's_intrinsic_charge_e": -0.03}], "angles_degrees": {"C–B–C": [124], "C–B–I": [118]}, "centre's_charge_e": {"intrinsic": 0.22, "Bader": 1.71}, "dipole_moment_D": 1.95, "highest_filled_level_eV": -7.23, "orbital_gap_eV": 6.09, "zero_point_energy_kJ_per_mol": 202.5, "entropy_at_298_K_J_per_mol_K": 340, "strongest_harmonic_infrared_bands_[cm⁻¹,km/mol]": [[450, 29], [1054, 236], [1170, 26], [1318, 29], [1336, 123]], "atoms_Å": "B 0.000 0.000 0.000; C -0.842 -0.653 -1.130; H -1.517 -1.441 -0.799; H -0.219 -1.016 -1.952; H -1.472 0.143 -1.550; C 1.401 0.639 -0.207; H 1.558 0.966 -1.238; H 2.138 -0.154 -0.018; H 1.636 1.450 0.481; I -0.831 0.022 1.989"}}, {"species": "BMe2", "name": "dimethylboron", "formula": "C2H6B", "spin": "doublet", "⟨S²⟩_in_ωB97M-V": 0.751, "starts_relaxed": {"by the learned potential": 16, "by DFT, until clearly higher": 1}, "in_PBE0-D3(BJ)": {"bonds_to_the_centre": [{"ligand": "Me", "count": 2, "distances_Å": {"B–C": 1.544}, "bond_order": 1.09, "relaxed_force_constant_N_per_m": 382, "ligand's_intrinsic_charge_e": -0.12}], "angles_degrees": {"C–B–C": [129]}, "centre's_charge_e": {"intrinsic": 0.25, "Bader": 1.37}, "centre's_intrinsic_spin_population": 0.91, "dipole_moment_D": 1.06, "highest_filled_level_eV": -4.94, "orbital_gap_eV": 4.09, "zero_point_energy_kJ_per_mol": 193.3, "entropy_at_298_K_J_per_mol_K": 291, "strongest_harmonic_infrared_bands_[cm⁻¹,km/mol]": [[1009, 20], [1174, 29], [1328, 125], [1450, 16], [3056, 39]], "atoms_Å": "B 0.000 0.000 0.000; C -0.591 -1.391 -0.316; H -1.678 -1.278 -0.183; H -0.285 -2.186 0.365; H -0.435 -1.714 -1.353; C 0.295 1.178 -0.953; H -0.325 1.179 -1.859; H 1.333 1.023 -1.287; H 0.269 2.165 -0.491"}}, {"species": "I", "name": "iodine atom", "formula": "I", "smiles": "[I]", "spin": "doublet", "⟨S²⟩_in_ωB97M-V": 0.753}], "run_times": ["search over shapes, conformers and spins, with the learned potential OrbMol-v2, 2 runs (9 to 10 atoms): 21 to 27 s each on 4 vCPUs (AMD EPYC).", "PBE0-D3(BJ) relaxations and vibrations, in the DFT code, 3 runs (1 to 10 atoms): 6 to 55 s each on 4 vCPUs (AMD EPYC).", "single points in four functionals, with PBE0's charges and bond orders, in the DFT code, 3 runs (1 to 10 atoms): 7 to 56 s each on 4 vCPUs (AMD EPYC).", "PBE0 single points without and with spin–orbit coupling, in the DFT code, 3 runs (1 to 10 atoms): 4 to 17 s each on 4 vCPUs (AMD EPYC).", "CCSD(T) in a triple-zeta basis, and MP2 in a quadruple-zeta one, in the DFT code (10 atoms): 28 s on 16 vCPUs (AMD EPYC).", "CCSD(T) in a triple-zeta basis, and MP2 in a quadruple-zeta one, in the DFT code (9 atoms): 32 s on 8 vCPUs (AMD EPYC).", "CCSD(T) in a triple-zeta basis, and MP2 in a quadruple-zeta one, in the DFT code (1 atoms): 5 s on 4 vCPUs (AMD EPYC).", "PBE0-D3(BJ) single points of the two unrelaxed fragments, in the DFT code (9 atoms): 5 s on 4 vCPUs (AMD EPYC)."]}